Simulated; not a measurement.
{"formula": "Sr3FeSbO7", "space_group": "I4mm", "property": "band gap and magnetic moments under pressure", "method": {"name": "r²SCAN+U (U = 2.5 eV on Fe), from cells of slightly less and more volume with the shape and atoms relaxed, at 0 K", "program": "dft", "known_error": "In our tests of r²SCAN on nine mostly stiff crystals without moments, the gap's dE/d ln V was on average 1.0 eV from the measured one and its dE/dP 7 meV per GPa, though a soft crystal's error per GPa can be many times that, and those tests say nothing of a magnet's slopes."}, "notes": ["The slopes leave out spin–orbit coupling, which can change them.", "The remaining notes are on the crystal's structure and ground state.", "In our tests on oxides, the gap in r²SCAN with a U missed measured ones by 0.5 eV on average, and was about as often too wide as too narrow.", "r²SCAN+U can choose the wrong magnetic order, or give one to a crystal that really has none."], "caution": "Some of these results are doubtful; see the notes after them.", "structure": {"cell": {"a": 3.942, "c": 21.156}, "sites": [["Sr", "2a", 0, 0, 0], ["Sr", "2a", 0, 0, 0.1647], ["Sr", "2a", 0, 0, 0.3718], ["Fe", "2a", 0, 0, 0.5752], ["Sb", "2a", 0, 0, 0.7806], ["O", "2a", 0, 0, 0.4826], ["O", "2a", 0, 0, 0.6905], ["O", "2a", 0, 0, 0.8748], ["O", "4b", 0, 0.5, 0.085], ["O", "4b", 0, 0.5, 0.2858]], "relaxed_in": "r²SCAN+U (U = 2.5 eV on Fe)", "starting_structure": "a calculated one, made by putting other elements into a structure from the Materials Project or the Crystallography Open Database and relaxing it with the learned potential PET-OMat"}, "values": {"gap_slope_with_pressure_meV_per_GPa": null, "gap_slope_with_log_volume_eV": null, "least_direct_gap_slope_with_log_volume_eV": null, "log_moment_slope_with_log_volume": 0.07, "hydrostatic_bulk_modulus_GPa": 116}, "ground_state": {"method": "r²SCAN+U", "program": "dft", "energy_above_hull_meV_per_atom": 36, "band_gap_eV": 1.64, "band_gap_with_spin_orbit_eV": 1.63, "magnetic_order": "antiferromagnetic"}, "notes_on_the_results": {"notes": ["With 2% less and more volume (steps of 0.02 in ln V), and the shape and atoms relaxed, in the same magnetic order, the pressure changes by +2.48 and −2.17 GPa, which is a bulk modulus of 116 GPa. Each 1% of volume changes a by 0.23% and c by 0.54%.", "The r²SCAN+U gap changes by −49 meV when squeezed and by +59 meV when stretched. Those make no single slope. The squeezed side alone gives a dE/d ln V of 2.43 eV and the stretched side 2.93, and neither counts as a result.", "The least direct gap changes by +41 meV when squeezed and by −27 meV when stretched. Those make no single slope. The squeezed side alone gives a dE/d ln V of −2.07 eV and the stretched side −1.37, and neither counts as a result.", "The integral of the spin density's size, which is 0.38 μB per atom, changes by −0.14% when squeezed and by +0.14% when stretched, so d ln m/d ln V is 0.07."]}, "run_times": {"this_property": ["r²SCAN+U relaxation in a fixed cell, 8 runs (24 atoms, 128 k-points, spin-polarised): from 27 s (1 step) to 2.1 min (5 steps) on 16 vCPUs (AMD EPYC), summing to 7.4 min.", "r²SCAN+U single point with band energies, 3 runs (24 atoms, 128 k-points, spin-polarised): from 28 s (bands at 28 k-points) to 49 s (bands at 53 k-points) on 16 vCPUs (AMD EPYC), summing to 1.9 min.", "Together these used 2.5 vCPU-hours."]}}